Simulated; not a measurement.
{"formula": "TiAu2", "space_group": "I4/mmm", "property": "orbital make-up of the electronic states", "method": {"name": "r²SCAN, with Löwdin's projections of the states", "program": "our DFT code", "known_error": "In our tests on 61 crystals, our DFT code and VASP agreed within 0.05 eV on a centre and 1 point on a share nine times in ten, but another choice of orbitals often changes a share by 10 to 60% of itself, and typically moves a centre by 0.1 eV, or by 0.3 for an early metal's d and 0.7 for a metal's p."}, "notes": ["Our DFT code projects the states on free atoms' orbitals, made orthogonal by Löwdin's method, and our own script averages over energy, so counts and shares are approximate.", "A shell's centre is the mean energy of the middle 80% of its filled states, over all its element's atoms, and its marks are the means around their 10% and 90% points. Its count includes its share of the bonds, so a formally empty shell has one too.", "Energies are from the Fermi level, and states are counted down to −12 eV, or −17 for Ti 3d. A shell may have gaps between its marks, so its centre is a mean and needn't be a level. Weight in a distant band can pull a mark far out, and the centre too.", "Densities of states are of both spins, and are converged to about 5%, except beside narrow peaks and in dips. Those at the Fermi level are averaged over about 0.1 eV, so beside a steep edge they take in its tail.", "The rest of the states lies in shells that aren't named, such as most elements' outer s, or in no orbital, as between the atoms. Most metals' empty p shells aren't projected on, so their neighbours' counts and shares take in part of that weight.", "These states are calculated without spin–orbit coupling, which would split Au 5d.", "The remaining notes are on the crystal's structure and ground state.", "r²SCAN can give a metal moments that are too large, or that the real one lacks, and can choose the wrong order."], "structure": {"cell": {"a": 3.434, "c": 8.585}, "sites": [["Ti", "2a", 0, 0, 0], ["Au", "4e", 0, 0, 0.3356]], "relaxed_in": "r²SCAN", "starting_structure": "a calculated one from the Materials Project"}, "values": {"filled_shells": {"Ti 3d": {"electrons_per_atom": 2.9, "centre_eV": -2.15, "lower_mark_eV": -6.2, "upper_mark_eV": -0.3}, "Au 5d": {"electrons_per_atom": 9.6, "centre_eV": -5.27, "lower_mark_eV": -6.9, "upper_mark_eV": -3.5}}, "states_at_the_fermi_level_per_eV_per_atom": 0.41, "mean_states_per_eV_per_atom_in_ranges_from_the_fermi_level": {"−1.5 to 0 eV": 0.49, "−0.3 to 0 eV": 0.37, "0 to 0.3 eV": 0.4, "0 to 1.5 eV": 1.14}, "shares_at_the_fermi_level_percent": {"Ti 3d": 81, "Au 5d": 7, "the rest": 11}, "states_at_the_fermi_level_per_eV_per_atom_of_its_element": {"Ti 3d": 1.01, "Au 5d": 0.046}}, "ground_state": {"method": "r²SCAN", "program": "our DFT code", "energy_above_hull_meV_per_atom": 0, "magnetic_order": "antiferromagnetic"}, "notes_on_the_results": {"notes": ["Within 1.5 eV of the Fermi level the density of states, per eV and atom and averaged over about 0.1 eV, is highest (2.36) at +1.00 eV. Within 1.5 eV of the Fermi level it is lowest (0.34) at −0.20 eV."]}, "run_times": {"this_property": ["Our DFT code, r²SCAN single point with density of states (6 atoms, 400 k-points, 2,888-point k-mesh for the density of states, spin-polarised): 20 s on 16 vCPUs (AMD EPYC)."]}}